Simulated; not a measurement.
{"formula": "TiPt8Cu2", "space_group": "C2/m", "property": "plasma frequency and Fermi velocity", "method": {"name": "r²SCAN", "program": "The DFT code and BoltzTraP2 26.3.1", "known_error": "In our tests on 28 metals, its plasma frequencies missed the measured ones by 13% in the median and were mostly too high, most of all in the magnets Fe and FeSn, at 1.7 and 2.6 times the measured."}, "notes": ["BoltzTraP2 interpolated the bands from 7676 irreducible k-points. The sums over the Fermi surface are at 300 K, without spin–orbit coupling. The plasma frequency is Drude's, unscreened. All electrons are taken to have one mean free path λ, which isn't calculated. Correlations that make electrons heavier are left out."], "values": {"plasma_frequency_eV": 2.93, "rms_fermi_velocity_1e5_m_per_s": 2.45, "resistivity_times_mean_free_path_1e-16_ohm_m2": 16.4, "lowest_plasma_frequency_eV": 2.69, "highest_plasma_frequency_eV": 3.12, "resistivity_times_mean_free_path_along_best_axis_1e-16_ohm_m2": 13.1, "resistivity_times_mean_free_path_along_worst_axis_1e-16_ohm_m2": 20.6}, "structure": {"cell": {"a": 13.916, "b": 3.91, "c": 6.168, "beta": 106.35}, "sites": [["Ti", "2a", 0, 0, 0], ["Pt", "4i", 0.0952, 0, 0.4476], ["Pt", "4i", 0.1816, 0, 0.9176], ["Pt", "4i", 0.3641, 0, 0.8166], ["Pt", "4i", 0.453, 0, 0.2736], ["Cu", "4i", 0.2741, 0, 0.3674]], "relaxed_in": "r²SCAN", "starting_structure": "a calculated one from the Alexandria database"}, "ground_state": {"method": "r²SCAN", "program": "dft", "energy_above_hull_meV_per_atom": 53, "magnetic_order": "none"}, "notes_on_the_results": {"notes": ["The plasma frequency is 3.12 eV along b, 2.96 at 7° from the normal to the bc plane and 2.69 at 7° from c, with a root mean square of 2.93. On their own k-mesh, these sums have 0.80 states per eV and atom at the Fermi level.", "The resistivity times λ is 13.1 × 10⁻¹⁶ Ω m² along b, 17.1 at 7° from the normal to the bc plane and 20.6 at 7° from c, with a harmonic mean of 16.4."]}, "run_times": {"this_property": ["r²SCAN single point with band energies, 19 runs (11 atoms, 336 k-points): from 14 s (bands at 320 k-points) to 79 s (bands at 933 k-points) on 16 vCPUs, summing to 15 min.", "BoltzTraP2, band interpolation and Boltzmann transport, 4 runs (11 atoms, 8 bands): from 3 s (128 irreducible k-points) to 39 s (2,799 irreducible k-points) on 4 vCPUs (AMD EPYC), summing to 50 s.", "BoltzTraP2, band interpolation and Boltzmann transport (11 atoms, 8 bands, 7,676 irreducible k-points): 4.2 min on 32 vCPUs (AMD EPYC).", "Together these used 6.2 vCPU-hours."]}}